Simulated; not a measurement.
{"formula": "AgScSi2O6", "space_group": "C2/c", "property": "relaxed structure and formation energy", "method": {"name": "r²SCAN", "program": "dft", "known_error": "On oxides and halides in our tests, it missed measured formation enthalpies by 0.07 eV per atom and volumes by 1% on average. Its competing phases and elements may have used any of our builds. Put on one zero, their energies agreed within 0.13 meV per atom in nine of ten, but about one magnetic run in fifty ended in another state."}, "notes": ["A learned potential took the relaxation's first steps, and DFT finished it. No distortion of lower symmetry was looked for, except any that an order of spins or orbitals brings, so the crystal may be unstable against one.", "The hull is built from a list of measured and predicted phases of these elements, in the same method. Most of those were relaxed by a learned potential and then loosely by DFT, which in a few left the potential's cell as it was.", "In our tests the cohesive energies of 22 transition metals missed by 0.4 eV per atom on average, and a compound carries its elements' errors in proportion.", "A label such as O1 counts that element's sites, in the structure's order.", "Our list of phases has no other structure of this formula, so none was compared.", "r²SCAN puts Cu's and Ag's filled d levels too high, so such a compound's gap is typically 0.8 to 1.5 eV too narrow, and can close."], "values": {"formation_energy_eV_per_atom": -2.816, "energy_above_hull_meV_per_atom": 6, "cohesive_energy_eV_per_atom": 6.14, "band_gap_eV": 3.49, "gap_is_direct": false, "least_direct_gap_eV": 3.56, "density_g_per_cm3": 4.33, "volume_Å3_per_atom": 11.69, "magnetic_order": "none", "dimensions_of_bonding": 3, "is_polar": false, "nearest_neighbours_Å": {"Si–O": 1.6, "Sc–O": 2.03, "Ag–O": 2.49}, "neighbours": {"Ag": "8 O (6 at 2.49 to 2.56 and 2 at 2.94 Å) [2 more O at 3.50 Å]", "Sc": "6 O (2 at 2.03, 2 at 2.11 and 2 at 2.20 Å) [ScO₆ octahedron, angles 79 to 102°]", "Si": "4 O (1 at 1.60, 1 at 1.63 and 2 at 1.65 Å) [SiO₄ tetrahedron, angles 107 to 117°]", "O1": "1 Si at 1.63 Å, 2 Sc at 2.11 and 2.20 Å and 1 Ag at 2.54 Å", "O2": "1 Si at 1.60 Å, 1 Sc at 2.03 Å (Si–O–Sc 148°) and 1 Ag at 2.49 Å", "O3": "2 Si at 1.65 Å (140° apart) and 2 Ag at 2.56 and 2.94 Å"}, "shortest_distances_of_other_pairs_Å": {"Si–Si": 3.1, "Ag–Si": 3.13, "Ag–Sc": 3.19, "Sc–Si": 3.29, "Sc–Sc": 3.34}, "lowest_mixture_of_other_formulas": [{"formula": "Sc2Si2O7", "space_group": "C2/m", "share_of_atoms": 0.55, "formation_energy_eV_per_atom": -3.441, "structure_is_from": "the Materials Project"}, {"formula": "SiO2", "space_group": "P3_221", "share_of_atoms": 0.225, "formation_energy_eV_per_atom": -3.021, "structure_is_from": "the Materials Project"}, {"formula": "Ag4SiO4", "space_group": "P4_2/n", "share_of_atoms": 0.225, "formation_energy_eV_per_atom": -1.114, "structure_is_from": "the Materials Project"}], "energy_above_that_mixture_meV_per_atom": 6}, "structure": {"cell": {"a": 9.918, "b": 9.191, "c": 5.36, "beta": 106.77}, "sites": [["Ag", "4e", 0, 0.2037, 0.25], ["Sc", "4e", 0, 0.6081, 0.25], ["Si", "8f", 0.2095, 0.0848, 0.7636], ["O", "8f", 0.1195, 0.4293, 0.1404], ["O", "8f", 0.1447, 0.2454, 0.7072], ["O", "8f", 0.1505, 0.0075, 0.989]], "relaxed_in": "r²SCAN", "before_relaxation": {"source": "a guess, made by putting other elements into another crystal's structure, and relaxing or resizing it with learned potentials", "space_group": "C2/c", "cell": {"a": 9.943, "b": 9.197, "c": 5.366, "beta": 107.14}, "sites": [["Ag", "4e", 0, 0.2034, 0.25], ["Sc", "4e", 0, 0.6083, 0.25], ["Si", "8f", 0.2096, 0.0847, 0.7623], ["O", "8f", 0.1197, 0.4298, 0.1401], ["O", "8f", 0.1444, 0.2452, 0.7067], ["O", "8f", 0.1509, 0.0066, 0.9862]]}}, "notes_on_the_results": {"notes": ["Through its 8 O, Ag shares edges with 2 Ag, 3 Sc and 4 Si, and corners with 4 Si. Through its 6 O, Sc shares edges with 3 Ag and 2 Sc, and corners with 6 Si. Through its 4 O, Si shares edges with 2 Ag, and corners with 2 Ag, 3 Sc and 2 Si (Si–O–Si 140°).", "The formation energy is relative to fcc Ag, hcp Sc (ferromagnetic in r²SCAN, unlike the real metal; the moments lower that metal by about 40 meV per Sc atom), diamond Si and O₂ molecules.", "The relaxed crystal is itself among the listed phases, one built by analogy with a form of LiScSi₂O₆.", "No moments survive from a start with parallel spins.", "The band gap is indirect, from the zone-boundary point k = (1, 0, 0) to Γ. The least direct gap lies at Γ. Here k is in the reciprocal axes of the conventional cell."]}, "run_times": {"relaxation_and_ground_state": ["The learned potential PET-MAD, first guess at the structure, which DFT may not use (20 atoms): 16 s on 4 vCPUs (AMD EPYC).", "r²SCAN single point (20 atoms, 40 k-points, spin-polarised): 16 s on 4 vCPUs (AMD EPYC).", "r²SCAN single point (20 atoms, 168 k-points): 12 s on 16 vCPUs (AMD EPYC).", "r²SCAN relaxation (20 atoms, 40 k-points, 6 steps): 8 s on 16 vCPUs (AMD EPYC).", "r²SCAN single point with band energies (20 atoms, 45 k-points, bands at 96 k-points): 6 s on 16 vCPUs (AMD EPYC).", "r²SCAN single point with band energies (20 atoms, 45 k-points, bands at 10 k-points): 14 s on 4 vCPUs (AMD EPYC).", "Together these used 10 vCPU-minutes."]}}